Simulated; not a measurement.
{"formula": "AgIn5S8", "space_group": "P-42m", "property": "band gap under pressure", "method": {"name": "r²SCAN+rVV10, from cells of slightly less and more volume with the shape and atoms relaxed, at 0 K", "program": "dft", "known_error": "In our tests of r²SCAN on nine mostly stiff crystals without moments, the gap's dE/d ln V was on average 1.0 eV from the measured one and its dE/dP 7 meV per GPa, though a soft crystal's error per GPa can be many times that."}, "notes": ["The remaining notes are on the crystal's structure and ground state.", "r²SCAN+rVV10 puts Cu's and Ag's filled d levels too high, so such a compound's gap is typically 0.6 to 1.1 eV too narrow, and can close."], "caution": "Some of these results are doubtful; see the notes after them.", "values": {"gap_slope_with_pressure_meV_per_GPa": 20.8, "gap_slope_with_log_volume_eV": -0.7, "least_direct_gap_slope_with_log_volume_eV": -0.31, "hydrostatic_bulk_modulus_GPa": 33.7}, "measured": ["Measured on AgIn5S8 (spinel, Fd-3m): pressure slope of the gap 47 meV/GPa (298 K, indirect gap, optical absorption)."], "structure": {"cell": {"a": 5.57, "c": 11.335}, "sites": [["Ag", "1a", 0, 0, 0], ["In", "1b", 0.5, 0.5, 0.5], ["In", "4m", 0, 0.5, 0.2463], ["S", "4n", 0.2307, 0.2307, 0.3866], ["S", "4n", 0.271, 0.271, 0.8784]], "relaxed_in": "r²SCAN+rVV10", "starting_structure": "a calculated one from the Open Quantum Materials Database"}, "ground_state": {"method": "r²SCAN+rVV10", "program": "dft", "energy_above_hull_meV_per_atom": 64, "band_gap_eV": 1.02, "magnetic_order": "none"}, "notes_on_the_results": {"notes": ["With 2% less and more volume (steps of 0.02 in ln V), and the shape and atoms relaxed, the pressure changes by +0.71 and −0.64 GPa, which is a bulk modulus of 33.7 GPa. Each 1% of volume changes a by 0.22% and c by 0.56%.", "The r²SCAN+rVV10 gap changes by +15 meV when squeezed and by −13 meV when stretched, so dE/d ln V is −0.70 eV and dE/dP is 20.8 meV per GPa.", "The least direct gap changes by +6 meV when squeezed and by −6 meV when stretched, so its dE/d ln V is −0.31 eV and its dE/dP is 9.2 meV per GPa.", "A slope of under 1 eV in the volume is within the method's error, so even its sign is unsure.", "The remaining notes are on the crystal's structure and ground state.", "The crystal lies 64 meV per atom above another structure of this formula, one from the Materials Project in space group F-43m."]}, "run_times": {"this_property": ["r²SCAN+rVV10 relaxation in a fixed cell, 5 runs (14 atoms, 128 k-points): from 10 s (1 step) to 22 s (4 steps) on 16 vCPUs (AMD EPYC), summing to 77 s.", "r²SCAN+rVV10 single point with band energies, 3 runs (14 atoms, 32 k-points, bands at 15 k-points): 18 to 19 s each on 4 vCPUs (Intel Xeon), summing to 55 s.", "Together these used 24 vCPU-minutes."]}}